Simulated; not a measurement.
{"formula": "Ca2MgUS6", "space_group": "P2_1/c", "property": "orbital make-up of the electronic states", "method": {"name": "r²SCAN, with Löwdin's projections of the states", "program": "our DFT code", "known_error": "In our tests on 61 crystals, our DFT code and VASP agreed within 0.05 eV on a centre and 1 point on a share nine times in ten, but another choice of orbitals often changes a share by 10 to 60% of itself, and typically moves a centre by 0.1 eV, or by 0.3 for an early metal's d and 0.7 for a metal's p."}, "notes": ["Our DFT code projects the states on free atoms' orbitals, made orthogonal by Löwdin's method, and our own script averages over energy, so counts and shares are approximate.", "A shell's centre is the mean energy of the middle 80% of its filled states, over all its element's atoms, and its marks are the means around their 10% and 90% points. Its count includes its share of the bonds, so a formally empty shell has one too.", "Energies are from the valence-band top, and states are counted down to −12 eV, or −17 for U 6d and S 3p. A shell may have gaps between its marks, so its centre is a mean and needn't be a level. Weight in a distant band can pull a mark far out, and the centre too.", "In reality the 5f states of U are much changed by spin–orbit coupling and by correlation, which are left out, so their figures are only a rough guide.", "The shares of the highest filled and the lowest empty state are means over any states that are degenerate with them. Those within 0.3 eV can differ, since a flatter band nearby can outweigh that state.", "The rest of the states lies in shells that aren't named, such as most elements' outer s, or in no orbital, as between the atoms. Most metals' empty p shells aren't projected on, so their neighbours' counts and shares take in part of that weight.", "The empty d shell of Ca is projected on for the shares, and not for the counts.", "The d shells of Ca and U are wide enough to take in part of the neighbours' states, so their weight in the filled states can be too high.", "The remaining notes are on the crystal's structure and ground state.", "The gap in r²SCAN is typically 20 to 30% too narrow, by our tests.", "With spin–orbit coupling a gap in r²SCAN is usually too narrow, so it needn't be nearer the real one than the gap without."], "structure": {"cell": {"a": 6.579, "b": 7.114, "c": 11.534, "beta": 123.28}, "sites": [["Ca", "4e", 0.2094, 0.0901, 0.7423], ["Mg", "2a", 0, 0, 0], ["U", "2d", 0.5, 0, 0.5], ["S", "4e", 0.1274, 0.1892, 0.4394], ["S", "4e", 0.2538, 0.6947, 0.4339], ["S", "4e", 0.3774, 0.0403, 0.2505]], "relaxed_in": "r²SCAN", "starting_structure": "a calculated one from the Alexandria database"}, "values": {"filled_shells": {"U 6d": {"electrons_per_atom": 3.0, "centre_eV": null, "lower_mark_eV": null, "upper_mark_eV": -1.4}, "U 5f": {"electrons_per_atom": 2.8, "centre_eV": -1.09, "lower_mark_eV": -2.3, "upper_mark_eV": -0.5}, "S 3p": {"electrons_per_atom": 4.8, "centre_eV": -1.64, "lower_mark_eV": -3.2, "upper_mark_eV": -0.4}}, "shares_within_0.3_eV_of_the_valence_band_top_percent": {"S 3p": 89, "U 5f": 4, "Ca 3d": 4, "U 6d": 1, "the rest": 2}, "shares_within_0.3_eV_of_the_conduction_band_bottom_percent": {"U 5f": 98, "S 3p": 1, "the rest": 1}, "shares_of_the_highest_filled_state_percent": {"S 3p": 94, "Ca 3d": 5, "U 6d": 1, "the rest": 1}, "shares_of_the_lowest_empty_state_percent": {"U 5f": 98, "Ca 3d": 1}}, "ground_state": {"method": "r²SCAN", "program": "our DFT code", "energy_above_hull_meV_per_atom": 81, "magnetic_order": "none"}, "notes_on_the_results": {"notes": ["Part of U 6d lies far down, among the s bands, which pull its lower mark down to −11.6 eV, and can pull its centre too, which comes out at −4.39 eV, so neither is given as a value."]}, "run_times": {"this_property": ["Our DFT code, r²SCAN single point with density of states, 2 runs (20 atoms, 48 k-points, 432-point k-mesh for the density of states): 54 to 71 s each on 16 vCPUs (Intel Xeon).", "Of these, the runs added for the analysis of the shells (methods run: r²SCAN) used 14 vCPU-minutes.", "Of these, the runs added for the analysis of the band edges (methods run: r²SCAN) used 19 vCPU-minutes.", "A calculation may also rest on runs that weren't added for it."]}}